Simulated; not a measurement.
{"step": "H2* + Cl* → HCl* + H*", "face": "Rh(100)", "about": "Part of a network of reactions for the thermal atomic layer deposition of Rh on itself. The slab was cut from the crystal at rev-vdW-DF2's lattice (a = 3.811 Å), and is 7.6 Å thick, with its lowest 60% of atoms held. In rev-vdW-DF2 its surface energy is 14% above that of the lowest face that was tried, (111). In rev-vdW-DF2's tests of this slab with Cl, CO and an adatom, a finer k-mesh than the energies' moved an energy of adsorption by up to 0.01 eV (0.6%), a wider cell (where the site was the same) by 0.007 eV (0.4%), and more held layers by 0.02 eV (1.1%), where the percentages are of those energies' mean size.", "method": "Plane-wave PAW DFT in our DFT code. rev-vdW-DF2 made the structures and vibrations, from starts that learned potentials proposed, and r²SCAN+rVV10, optB88-vdW and RPBE are single points on those structures. optB88-vdW is close kin to rev-vdW-DF2, so their agreement shows little, and RPBE has no dispersion, so it binds large fragments too weakly. A star marks what is adsorbed. Each fragment is alone in its cell on a clean face, where a film that grows is crowded and rough. Energies are electronic, with no zero-point energy unless they say so. The slab is Rh80, with its lowest 48 atoms held, in a cell of 1.16 nm² by 22.5 Å, with a dipole correction. Its k-mesh is 2×2 shifted for structures and 3×3 for energies, which are extrapolated from a Gaussian smearing of 0.2 eV. Each energy had a search for lower electronic states. rev-vdW-DF2's also tested for a magnet, and the other methods have spin only where it found one. Reactants and products are each at their lowest found, and apart, from runs that aren't among those timed here. For a metal complex that any cycle doses, a whole silane, H2, O2, O3 and N2O, that is only among the forms in which it lands from the gas.", "search": "The learned potential PET-MAD began 36 scans and 80 guesses with the bonds half made, and refined the lowest.", "known_errors": ["Against 9 binding energies of H, O and small molecules on Ru, Rh and Ir, derived from measurements, the mean absolute error was 0.33 eV (29% of the mean size) in rev-vdW-DF2, 0.49 (43%) in r²SCAN+rVV10, 0.33 (29%) in optB88-vdW and 0.29 (25%) in RPBE. In rev-vdW-DF2, all of them were too strong. RPBE's error is mostly that of NH₃ and two alkanes, which it binds too weakly or not at all. In rev-vdW-DF2, 7 differences between them of over 0.2 eV (0.61 on average) were 25% off, and 100% had the right sign. So rev-vdW-DF2 missed our pass mark (0.2 eV and 25%, with differences under 50% off and 85% right in sign). Trends between faces are barely tested. No measured case had a halogen, a precursor or a large ligand, or was on Mo or a compound.", "A random 162 steps were searched again on PET-MAD alone, about three times as hard and from another seed. In rev-vdW-DF2 its top was over 0.1 eV lower (about 14% of a typical barrier) in 24, and that much higher in 11. Only 10 of the lower ones were converged saddles that lead to the products, and those were at most 0.5 eV lower.", "As a test of the program alone, VASP made r²SCAN+rVV10 single points on the same structures for 1099 steps of smaller fragments without spin. Its barriers differed from our DFT code's by a mean 0.004 eV (0.6% of their mean size), and by at most 0.03."], "outcome": "Its barrier is unknown, which doesn't show that the step is slow. The search with the potential found no path from these reactants to these products.", "notes": ["HCl* has no energy, as it relaxed to Cl* + H*."], "run_times": ["a search for a fragment's poses with the learned potential PET-MAD (82 atoms): 348 s on 16 vCPUs (Intel Xeon).", "a search for a step's saddles with the learned potential PET-MAD (83 atoms): 1,742 s on 16 vCPUs (Intel Xeon)."]}